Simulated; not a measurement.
{"formula": "FeNi2Al3", "space_group": "P4/mmm", "property": "magnetic ground state among collinear orders", "method": {"name": "r²SCAN", "program": "dft", "known_error": "On metals of V to Ni other than oxides and halides in our tests, it told rightly whether a magnet has a net moment or is an antiferromagnet in 82 of 96, made strong magnets' net moments 14% too large on average, and gave moments to 13 of 22 that have no magnetic order. Its competing phases and elements may have used any of our builds. Put on one zero, their energies agreed within 0.13 meV per atom in nine of ten, but about one magnetic run in fifty ended in another state."}, "notes": ["The moments are spins alone, and a site's is that within a sphere whose radius is about 0.4 of its atom's shortest bond.", "r²SCAN puts the magnetic metals Cr, Fe and Co too low in energy beside many of their compounds, so one that has been made can seem unstable, most of all where that element is among its competing phases.", "Plain r²SCAN's moments in the antiferromagnetic metals that we tested were about right where the measured ones are large, but 1 to 2 μB too high where those are about 2 μB or less. Plain r²SCAN also gives moments, small or large, to many metals that have no magnetic order."], "caution": "Some of these results are doubtful; see the notes after them.", "values": {"magnetic_order": "antiferromagnetic", "kind_of_order_is_decided_in_this_method": true, "net_moment_μB_per_formula_unit": 0.0, "site_moments_μB": {"Fe": [1.31, -1.31], "Ni": [0.1, -0.1]}, "list_of_orders": [{"order": "the ground state's order (spins opposed in all of the Fe–Fe pairs at 2.89 Å and none at 8.47 Å)", "energy_meV_per_magnetic_atom": -194}, {"order": "spins opposed in all of the Fe–Fe pairs at 2.89 Å and all at 8.47 Å", "energy_meV_per_magnetic_atom": -171}, {"order": "spins opposed in half of the Fe–Fe pairs at 2.89 Å and all at 8.47 Å", "energy_meV_per_magnetic_atom": -88}, {"order": "spins opposed in none of the Fe–Fe pairs at 2.89 Å and all at 8.47 Å (1.7 μB on Fe)", "energy_meV_per_magnetic_atom": -5.4}, {"order": "parallel spins (1.7 μB on Fe)", "energy_meV_per_magnetic_atom": 0}]}, "structure": {"cell": {"a": 2.891, "c": 8.471}, "sites": [["Fe", "1a", 0, 0, 0], ["Ni", "2g", 0, 0, 0.337], ["Al", "1d", 0.5, 0.5, 0.5], ["Al", "2h", 0.5, 0.5, 0.1628]], "relaxed_in": "r²SCAN", "starting_structure": "a calculated one from the Alexandria database"}, "ground_state": {"method": "r²SCAN", "program": "dft", "energy_above_hull_meV_per_atom": 36}, "notes_on_the_results": {"notes": ["By their coarse meshes of k-points, the list's energies can be several meV off.", "Spins are opposed in all of the Fe–Fe pairs at 2.89 Å and in none at 4.09 Å. The spins form alternating (110) layers, 2.0 Å apart.", "This is the lowest state found from 19 collinear starts. The list's distances and energies, per Fe, are from rougher runs with fewer k-points, on one structure close to the final one. With the two compared states relaxed and with the full k-points, this state lies 26 meV per Fe below parallel spins."]}}